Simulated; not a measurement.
{"formula": "LaOs4Sb12", "space_group": "Im-3", "property": "relaxed structure and ground state", "method": {"name": "rVV10", "program": "VASP 6.6.1", "in_general": "The crystal is relaxed with density functional theory in VASP, a plane-wave PAW code, using rVV10, a nonlocal van der Waals functional, with spin. DFT starts from a learned potential's guess (PET-MAD or PET-OMat) where that lies near the starting structure, and from the starting structure too where the guess goes far. A few collinear magnetic orders are tried wherever a moment survives, and the relaxation keeps the starting symmetry unless such an order lowers it. All this is at 0 K, for perfectly ordered crystals, without zero-point energy, spin–orbit coupling or a Hubbard U. VASP gives the energies, forces and stresses, and our own optimiser moves the atoms and the cell, with the stress corrected for the finite cutoff."}, "structure": {"cell": {"a": 9.536}, "sites": [["La", "2a", 0, 0, 0], ["Os", "8c", 0.25, 0.25, 0.25], ["Sb", "24g", 0, 0.1566, 0.3394]], "relaxed_in": "rVV10", "starting_structure": "a calculated one from the Materials Project", "before_relaxation": {"space_group": "Im-3", "cell": {"a": 9.366}, "sites": [["La", "2a", 0, 0, 0], ["Os", "8c", 0.25, 0.25, 0.25], ["Sb", "24g", 0, 0.1574, 0.3404]]}}, "values": {"volume_Å3_per_atom": 25.51, "density_g_per_cm3": 9.04, "formation_energy_eV_per_atom": -0.116, "band_gap_eV": 0.0, "magnetic_order": "none"}, "notes_on_the_results": {"notes": ["Relaxed LaOs₄Sb₁₂: space group Im-3, 17 atoms in the primitive cell, 25.51 Å³ per atom, 9.04 g/cm³", "Neighbours: La has 12 Sb at 3.56 Å [distorted icosahedron]. Os has 6 Sb at 2.68 Å [octahedron, angles 85 to 95°]. Sb has 2 Os at 2.68 Å (125° apart), 2 Sb at 2.99 and 3.06 Å and 1 La at 3.56 Å.", "Formation energy: −0.116 eV per atom, from double hcp La (space group P6_3/mmc), hcp Os (space group P6_3/mmc) and rhombohedral Sb (space group R-3m).", "Magnetism: no moments survive from a start with parallel spins.", "Band gap (rVV10): none, so it is a metal. Its Fermi level lies about 0.5 eV below a gap of about 0.5 eV, with 1 hole between them for every 17 atoms."]}, "run_times": {"this_calculation": ["VASP, rVV10 single point, 2 runs (17 atoms): 99 s (3×3×3 k-mesh, spin-polarised, light settings) and 2.5 min (5×5×5 k-mesh) on 32 vCPUs (AMD EPYC).", "The learned potential PET-OMat, finite-difference Hessian to precondition DFT's relaxation (17 atoms): 9 s on 4 vCPUs (AMD EPYC).", "VASP, rVV10 relaxation (17 atoms, 4×4×4 k-mesh, 3 steps): 4.5 min on 32 vCPUs (Intel Xeon).", "VASP, rVV10 single point with band energies (17 atoms, 5×5×5 k-mesh, bands at 23 k-points): 6.4 min on 32 vCPUs (AMD EPYC).", "Together these used 8.0 vCPU-hours."]}}